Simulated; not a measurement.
{"formula": "Ag2MgSiSe3S", "space_group": "Cm", "property": "point defect", "of": {"defect": "Ag vacancy"}, "method": {"name": "r²SCAN supercell at one k-point, searched from several starting structures in PBEsol, corrected for its size, and set against HSE06's band edges", "program": "VASP 6.6.1, with our DFT code for the band edges and the permittivity, and pydefect 0.10.1 for the correction", "known_error": "This sort of defect wasn't checked systematically, but donors' levels deeper than 0.1 eV were 0.4 eV from measured ones on average, and anion vacancies' 0.6 eV; formation energies were 0.5 eV off for Schottky and Frenkel pairs, nearly all in halides, and a like calculation of neutral oxygen vacancies was 0.8 eV off."}, "notes": ["Charges from +1 to −1 were calculated, in a supercell of 48 atoms whose images lie 10.8 Å apart. There, at one mean-value k-point, away from Γ, VASP relaxed six defect structures with PBEsol, and then, with r²SCAN, the best at each charge that the defect held. A relaxation stops, often at its first step in the second functional, once it is predicted to gain under 4 meV more in the first or 8 meV in the second, and that gain is counted. One that runs out of steps may have up to 50 meV left. The size correction (after Kumagai and Oba) uses a static permittivity of 8.3 to 8.6 by axis.", "The remaining notes are on the crystal's structure and ground state.", "r²SCAN puts Cu's and Ag's filled d levels too high, so such a compound's gap is typically 0.6 to 1.1 eV too narrow, and can close."], "caution": "Some of these results are doubtful; see the notes after them.", "structure": {"cell": {"a": 7.998, "b": 8.095, "c": 7.183, "beta": 123.52}, "sites": [["Ag", "4b", 0, 0.2327, 0], ["Mg", "2a", 0.4898, 0, 0.482], ["Si", "2a", 1.0006, 0, 0.4858], ["Se", "2a", 0.6573, 0, 0.2548], ["Se", "4b", 0.1082, 0.2273, 0.7121], ["S", "2a", 0.1167, 0, 0.2787]], "relaxed_in": "r²SCAN", "starting_structure": "a calculated one from the Open Quantum Materials Database"}, "values": {"host_band_gap_eV": 1.9, "stable_charges": [0, -1], "transition_levels": [{"charges": "0/-1", "above_valence_band_eV": 0.16, "below_conduction_band_eV": 1.74, "kind": "shallow acceptor"}], "formation_energy_with_fermi_level_at_valence_band_top_eV": {"0": 0.71, "-1": 0.87}, "formation_energy_with_fermi_level_in_mid_gap_eV": -0.08, "growth_for_these_energies": {"favours_the_defect": "most", "chemical_potentials_from_elements_at_0_K_eV": {"Ag": -0.27}, "in_equilibrium_with": ["the phases into which the crystal would decompose, in its place", "elemental Se", "solid Ag₈SiSe₆ from Alexandria", "solid SiSe₂ (structure by analogy)"]}, "opposite_growth": {"chemical_potentials_from_elements_at_0_K_eV": {"Ag": 0.0}, "in_equilibrium_with": ["the phases into which the crystal would decompose, in its place", "elemental Ag"], "adds_to_formation_energy_eV": 0.27}}, "ground_state": {"method": "r²SCAN", "program": "our DFT code", "energy_above_hull_meV_per_atom": 54, "magnetic_order": "none"}, "notes_on_the_results": {"notes": ["Aligned by the mean electrostatic potential, HSE06's valence-band top lies 0.41 eV below r²SCAN's, and its conduction-band bottom 0.16 eV above r²SCAN's, whose gap is 1.34 eV with the supercell's settings. Unless it is said below, a deep level stays put while those edges move, so its depth changes by that edge's shift.", "The level (0/−1) is shallow: no deeper state of its hole was found by a search that began in PBEsol, and a hydrogen-like model with a calculated band mass of 0.86 free-electron masses binds it by roughly 0.16 eV.", "At a charge of −1, its nearest S (at first 2.52 Å away) moves about 0.15 Å inwards, and its 3 nearest Se (at first 2.65 Å away) move about 0.2 Å inwards.", "These energies put the crystal 54 meV per atom above its competing phases of other formulas, so it is taken as level with them, which narrows the chemical potentials' range or fixes them.", "With the Fermi level less than 1.03 eV below the conduction-band bottom its energy is below zero, so it would form until it had pushed the Fermi level back. No growth is in equilibrium with so unstable a crystal. Its own atoms' chemical potentials are on average 0.05 eV higher than those that are used, and one element's may be many times that, which would shift the formation energies, but not the levels."]}, "run_times": {"this_property": ["Our DFT code, r²SCAN single point (8 atoms, 60 k-points): 12 s on 4 vCPUs (AMD EPYC).", "Our DFT code, HSE06 single point with band energies (8 atoms, 75 k-points, bands at 1 k-point): 1.7 min on 16 vCPUs (AMD EPYC).", "Our DFT code, r²SCAN single point with band energies (8 atoms, 100 k-points, bands at 4 k-points): 18 s on 4 vCPUs (AMD EPYC).", "Our DFT code, r²SCAN DFPT Γ-point phonons, permittivity and Born charges with their ground state (8 atoms, 128 k-points, further k-points of its own for the field's response): 88 s on 16 vCPUs (AMD EPYC).", "pydefect, finite-size charge corrections, 5 runs: 2 to 3 s each on 4 vCPUs, summing to 11 s.", "Its runs, timed or not, include those on the perfect crystal, and any on an element, but not those behind its hull of competing phases."]}}